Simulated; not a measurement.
{"formula": "MgTiNb", "space_group": "Cmme", "property": "Bader charges", "method": {"name": "r²SCAN, with Bader's analysis of the density", "program": "our DFT code", "known_error": "In our tests on over 100 crystals, our DFT code's and VASP's mean charges of an element differed by 0.01 e in the median, and by about 0.3 e at most, in perchlorates, where our DFT code's match a calculation with all the electrons."}, "notes": ["A Bader charge is not an oxidation state: in a salt it's usually smaller, and in an alloy it also counts how the atoms share the space.", "Our own script averages the atoms' charges, and gives any maximum of the density on a bond between two like atoms of a non-metal or metalloid to those atoms.", "Electrons between the atoms, as in an electride, count as an atom's unless the density has a maximum there.", "The remaining notes are on the crystal's structure and ground state.", "r²SCAN can give a metal moments that are too large, or that the real one lacks, and can choose the wrong order."], "caution": "The crystal's structure or ground state is in some doubt; see the notes after the results.", "values": {"mean_charges_e": {"Mg": 0.63, "Ti": -0.23, "Nb": -0.4}, "mean_basin_volumes_Å3": {"Mg": 14.5, "Ti": 21.9, "Nb": 20.4}}, "structure": {"cell": {"a": 3.36, "b": 4.718, "c": 14.344}, "sites": [["Mg", "4g", 0, 0.25, 0.0919], ["Ti", "4g", 0, 0.25, 0.734], ["Nb", "4g", 0, 0.25, 0.4199]], "relaxed_in": "r²SCAN", "starting_structure": "a calculated one from the Alexandria database"}, "ground_state": {"method": "r²SCAN", "program": "our DFT code", "energy_above_hull_meV_per_atom": 46, "magnetic_order": "antiferromagnetic"}, "notes_on_the_results": {"notes": ["The remaining notes are on the crystal's structure and ground state.", "In its magnetic order, a distortion shifts atoms by up to 0.02 Å, which is averaged out in the structure that is given."]}, "run_times": {"this_property": ["Our DFT code, r²SCAN single point with Bader charges (24 atoms, 240 k-points, spin-polarised): 3.8 min on 16 vCPUs (AMD EPYC)."]}}